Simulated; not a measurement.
{"formula": "SnP2O3Cl8", "space_group": "P-1", "property": "band gap", "method": {"name": "HSE06, without phonons or spin–orbit coupling, but for the values that name the coupling", "program": "dft", "known_error": "In our tests on crystals of molecules or rare-gas atoms, HSE06's gap was 2 to 4.6 eV narrower than our G₀W₀'s and 3.8 narrower than one measured band gap, though 0.3 above one edge of absorption."}, "notes": ["The change that spin–orbit coupling makes to the gap is from HSE06 made self-consistent with it.", "Coordinates of k are in the reciprocal axes of the conventional cell."], "values": {"band_gap_eV": 4.75, "gap_type": "indirect", "valence_top_at": "zone-boundary point k = (0.5, 0.5, 0)", "conduction_bottom_at": "Γ", "least_direct_gap_eV": 4.78, "least_direct_gap_at": "Γ", "band_gap_with_spin_orbit_eV": 4.74, "gap_type_with_spin_orbit": "indirect, but nearly direct", "least_direct_gap_with_spin_orbit_eV": 4.77}, "structure": {"cell": {"a": 8.445, "b": 8.791, "c": 10.476, "alpha": 69.91, "beta": 71.09, "gamma": 65.12}, "sites": [["Sn", "2i", 0.094, 0.2085, 0.2598], ["P", "2i", 0.2148, 0.7865, 0.4349], ["P", "2i", 0.2256, 0.8065, 0.8731], ["O", "2i", 0.0527, 0.8096, 0.8639], ["O", "2i", 0.1393, 0.8034, 0.5824], ["O", "2i", 0.1459, 0.9378, 0.3201], ["Cl", "2i", 0.0423, 0.4883, 0.7987], ["Cl", "2i", 0.1826, 0.5865, 0.4113], ["Cl", "2i", 0.2189, 0.7965, 0.0651], ["Cl", "2i", 0.2528, 0.1777, 0.4222], ["Cl", "2i", 0.2777, 0.0156, 0.7573], ["Cl", "2i", 0.3359, 0.1735, 0.0687], ["Cl", "2i", 0.4293, 0.6065, 0.8194], ["Cl", "2i", 0.4794, 0.7194, 0.4018]], "relaxed_in": "r²SCAN+rVV10", "starting_structure": "a measured one from the Crystallography Open Database"}, "ground_state": {"method": "r²SCAN+rVV10", "program": "dft", "energy_above_hull_meV_per_atom": 0, "band_gap_eV": 3.81, "band_gap_with_spin_orbit_eV": 3.81, "magnetic_order": "none"}, "run_times": {"this_property": ["HSE06 single point with band energies (28 atoms, 12 k-points, bands at 1 k-point): 2.8 min on 32 vCPUs (AMD EPYC).", "HSE06 single point (28 atoms, 8 k-points): 2.9 min on 32 vCPUs (Intel Xeon).", "HSE06+SOC single point (28 atoms, 8 k-points): 12 min on 32 vCPUs (AMD EPYC).", "Together these used 9.5 vCPU-hours."]}}